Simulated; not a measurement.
{"formula": "Sr3MgP", "space_group": "Pm-3m", "property": "Bader charges", "method": {"name": "r²SCAN+rVV10, with Bader's analysis of the density", "program": "our DFT code", "known_error": "In our tests on over 100 crystals, our DFT code's and VASP's mean charges of an element differed by 0.01 e in the median, and by about 0.3 e at most, in perchlorates, where our DFT code's match a calculation with all the electrons."}, "notes": ["A Bader charge is not an oxidation state: in a salt it's usually smaller, and in an alloy it also counts how the atoms share the space.", "Our own script averages the atoms' charges, and gives any maximum of the density on a bond between two like atoms of a non-metal or metalloid to those atoms.", "The remaining notes are on the crystal's structure and ground state.", "r²SCAN+rVV10 can choose the wrong magnetic order, or give one to a crystal that really has none."], "caution": "The crystal's structure or ground state is in some doubt; see the notes after the results.", "values": {"mean_charges_e": {"Sr": 1.31, "Mg": -1.71, "P": -2.21}, "mean_basin_volumes_Å3": {"Sr": 26.2, "Mg": 82.3, "P": 44.5}}, "structure": {"cell": {"a": 5.899}, "sites": [["Sr", "3c", 0, 0.5, 0.5], ["Mg", "1a", 0, 0, 0], ["P", "1b", 0.5, 0.5, 0.5]], "relaxed_in": "r²SCAN+rVV10", "starting_structure": "a calculated one from the Alexandria database"}, "ground_state": {"method": "r²SCAN+rVV10", "program": "our DFT code", "energy_above_hull_meV_per_atom": 105, "magnetic_order": "antiferromagnetic"}, "notes_on_the_results": {"notes": ["The remaining notes are on the crystal's structure and ground state.", "In r²SCAN+rVV10, a gap as narrow as this crystal's is often half the real one, or less."]}, "run_times": {"this_property": ["Our DFT code, r²SCAN+rVV10 single point with Bader charges (10 atoms, 5×5×5 k-mesh, spin-polarised): 39 s on 4 vCPUs (AMD EPYC)."]}}